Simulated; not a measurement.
{"formula": "Ti2Fe3Sn2", "space_group": "R3m", "property": "relaxed structure and formation energy", "method": {"name": "r²SCAN", "program": "dft", "known_error": "On magnetic metals in our tests, it missed measured formation enthalpies by 0.08 eV per atom and volumes by 2% on average. Its competing phases and elements may have used any of our builds. Put on one zero, their energies agreed within 0.13 meV per atom in nine of ten, but about one magnetic run in fifty ended in another state."}, "notes": ["A learned potential took the relaxation's first steps, and DFT finished it. No distortion of lower symmetry was looked for, except any that an order of spins or orbitals brings, so the crystal may be unstable against one.", "The values with spin–orbit coupling rest on a further run, with no atom moved and the spins started along c. All the others leave it out.", "The hull is built from a list of measured and predicted phases of these elements, in the same method. Most of those were relaxed by a learned potential and then loosely by DFT, which in a few left the potential's cell as it was.", "In our tests the cohesive energies of 22 transition metals missed by 0.4 eV per atom on average, and a compound carries its elements' errors in proportion.", "The states at the Fermi level are averaged over about 0.1 eV.", "A label such as Ti1 counts that element's sites, in the structure's order.", "Our list of phases has no other structure of this formula, so none was compared.", "r²SCAN puts the magnetic metals Cr, Fe and Co too low in energy beside many of their compounds, so one that has been made can seem unstable, most of all where that element is among its competing phases. In our tests, the formation energies of CoSb, Co₂P, Zr₂Co, HfCo₂, FeGe, FeSi and Cr₃Si lay about 0.1 to 0.2 eV per atom above measured ones, but those of Pt's alloys with Cr or Fe (CrPt₃, FePt, FePt₃ and Fe₃Pt) lay about as far below. r²SCAN puts grey tin, the reference for Sn, about 0.1 eV per atom too far below white tin, the metal (against the real difference in Mehl et al., arXiv:2010.07168). So a metal's formation energy can be about 0.1 eV too high for each Sn atom, as our fit to measured intermetallics also finds, with a wide scatter. That changes its energy above the hull only where elemental Sn is a competing phase.", "r²SCAN can give a metal moments that are too large, or that the real one lacks, and can choose the wrong order."], "values": {"formation_energy_eV_per_atom": -0.125, "energy_above_hull_meV_per_atom": 85, "cohesive_energy_eV_per_atom": 4.39, "band_gap_eV": 0.0, "states_at_fermi_level_per_eV_per_atom": 0.7, "unenhanced_sommerfeld_coefficient_mJ_per_K2_per_mol_of_atoms": 1.65, "density_g_per_cm3": 7.26, "volume_Å3_per_atom": 16.36, "magnetic_order": "antiferromagnetic", "kind_of_order_is_decided_in_this_method": true, "net_moment_μB_per_formula_unit": 0.0, "formation_energy_with_spin_orbit_eV_per_atom": -0.125, "band_gap_with_spin_orbit_eV": 0.0, "states_at_fermi_level_with_spin_orbit_per_eV_per_atom": 0.7, "dimensions_of_bonding": 3, "is_polar": true, "nearest_neighbours_Å": {"Fe–Sn": 2.58, "Ti–Fe": 2.6}, "neighbours": {"Ti1": "5 Fe (3 at 2.67, 1 at 2.69 and 1 at 2.74 Å) and 6 Sn at 3.00 Å", "Ti2": "7 Fe (3 at 2.60, 3 at 2.66 and 1 at 2.67 Å) and 6 Sn (3 at 3.07 and 3 at 3.17 Å)", "Fe1": "4 Ti (3 at 2.60 and 1 at 2.74 Å), 4 Sn (1 at 2.63 and 3 at 2.73 Å) and 3 Fe at 2.97 Å", "Fe2": "4 Sn (1 at 2.58 and 3 at 2.61 Å), 4 Ti at 2.67 Å and 3 Fe at 3.07 Å", "Fe3": "4 Ti (3 at 2.66 and 1 at 2.69 Å), 4 Sn (1 at 2.67 and 3 at 2.71 Å) and 6 Fe (3 at 2.97 and 3 at 3.07 Å)", "Sn1": "7 Fe (3 at 2.61, 1 at 2.63 and 3 at 2.71 Å) and 6 Ti (3 at 3.00 and 3 at 3.17 Å)", "Sn2": "5 Fe (1 at 2.58, 1 at 2.67 and 3 at 2.73 Å) and 6 Ti (3 at 3.00 and 3 at 3.07 Å)"}, "lowest_mixture_of_other_formulas": [{"formula": "Fe", "share_of_atoms": 0.429}, {"formula": "Ti6Sn5", "space_group": "P6_3/mmc", "share_of_atoms": 0.393, "formation_energy_eV_per_atom": -0.397, "structure_is_from": "the Materials Project"}, {"formula": "Ti2Sn3", "space_group": "Cmce", "share_of_atoms": 0.179, "formation_energy_eV_per_atom": -0.303, "structure_is_from": "the Materials Project"}], "energy_above_that_mixture_meV_per_atom": 85}, "structure": {"cell": {"a": 4.34, "c": 21.06}, "sites": [["Ti", "3a", 0, 0, 0], ["Ti", "3a", 0, 0, 0.4959], ["Fe", "3a", 0, 0, 0.1301], ["Fe", "3a", 0, 0, 0.6226], ["Fe", "3a", 0, 0, 0.872], ["Sn", "3a", 0, 0, 0.2549], ["Sn", "3a", 0, 0, 0.7453]], "relaxed_in": "r²SCAN", "before_relaxation": {"source": "a calculated one from the Open Quantum Materials Database", "space_group": "R3m", "cell": {"a": 4.258, "c": 20.518}, "sites": [["Ti", "3a", 0, 0, 0], ["Ti", "3a", 0, 0, 0.4921], ["Fe", "3a", 0, 0, 0.1265], ["Fe", "3a", 0, 0, 0.6173], ["Fe", "3a", 0, 0, 0.8717], ["Sn", "3a", 0, 0, 0.2537], ["Sn", "3a", 0, 0, 0.743]]}}, "notes_on_the_results": {"notes": ["The formation energy is relative to ω-Ti (lower in r²SCAN than its usual form), ferromagnetic bcc Fe and grey Sn.", "The relaxed crystal is itself among the listed phases, one built by analogy with a form of Ti₂Co₃Sn₂."]}, "run_times": {"relaxation_and_ground_state": ["The learned potential PET-OMat, first guess at the structure, which DFT may not use (7 atoms): 9 s on 4 vCPUs (AMD EPYC).", "r²SCAN single point, 5 runs (7 atoms, spin-polarised): from 19 s (108 k-points) to 70 s (392 k-points, light settings) on 4 vCPUs, summing to 4.5 min.", "r²SCAN relaxation, 3 runs (spin-polarised): from 13 s (7 atoms, 392 k-points, 7 steps) to 62 s (14 atoms, 168 k-points, 12 steps) on 16 vCPUs, summing to 92 s.", "r²SCAN single point, 8 runs (7 atoms): from 7 s (500 k-points, light settings) to 70 s (864 k-points, spin-polarised) on 4 vCPUs, summing to 3.7 min.", "r²SCAN single point, 14 runs (14 atoms, spin-polarised): from 8 s (256 k-points, light settings) to 33 s (250 k-points, light settings) on 16 vCPUs (AMD EPYC), summing to 3.8 min.", "r²SCAN single point with band energies (14 atoms, 432 k-points, bands at 111 k-points, spin-polarised): 40 s on 16 vCPUs (AMD EPYC).", "r²SCAN single point with density of states (14 atoms, 100 k-points, 800-point k-mesh for the density of states, spin-polarised): 18 s on 16 vCPUs (AMD EPYC).", "r²SCAN+SOC single point with density of states (14 atoms, 100 k-points, 800-point k-mesh for the density of states): 46 s on 16 vCPUs (Intel Xeon).", "Together these used 2.4 vCPU-hours."]}}